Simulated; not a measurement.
{"material": "amorphous SiO₂/largely crystalline HfO₂ with an oxide layer of 75% Dy and 25% Ca", "family": "dipole layers between amorphous silica and largely crystalline hafnia", "design": {"dopant": "Ca", "codopant": "Dy", "share": 75}, "added_cations_1e14_per_cm2": {"Ca": 1.81, "Dy": 5.44}, "method": "Learned potentials made this structure. NEP89 quenched the two films, and PET-MAD relaxed them, and then, with every mass set to 25 u, melted the middle of the stack at 5000 K, held it at 3200 K for 4.5 ps, cooled it to 1400 K in 9 ps and then to 100 K, and relaxed it. r²SCAN in our DFT code at 500 eV (PAW, Γ point, dipole correction) then relaxed it for up to 12 steps, towards 0.12 eV/Å. Atoms tagged 0 stayed where the potentials put them, and those tagged 2 moved as one body. The undoped stacks' and crystalline oxides' values were calculated beforehand in our DFT code, with the same PAW files. A threshold shift is the vacuum step of a blank, which is the same stack with a layer of HfO₂, less this stack's. The learned potential is poor for open 4f shells, so it melted Y in place of Dy, and only the DFT relaxation tells the two apart. There Dy is trivalent, with its 4f electrons held in the core, so their levels are left out of the gap.", "check_against_measurements": "This method missed its check: for six elements, differences between mean shifts were 0.32 V off, where 0.25 was allowed and predicting no change gives 0.44. That supports a large change's direction, and not its size. The other quantities are unchecked. No measured shift was compared for Ca. Measured with Dy alone, in other stacks: about −0.25 V from a 1 nm cap, of which an unknown share reached the interface (Van Elshocht et al., Journal of Vacuum Science and Technology B 27, 209, 2009).", "limits": "There is no silicon channel, gate metal or fixed charge, and the layer was put at the interface by hand. The potentials have no explicit long-range electrostatics. PET-MAD's energies favour large dipoles more than r²SCAN's do, so it probably exaggerates differences between layers. The slab's free faces can set its gap. The melt's height is fixed by an assumed volume for each oxide, which the added thickness mostly repeats.", "note": "This is one small glass. Its step scatters from glass to glass by 0.6 to 1.2 V, depending on the layer, so only the mean of many is a prediction. A state's shares are as our DFT code divides it among the atoms, and another division would give other shares.", "caution": "Some of these results are doubtful; see the notes after them.", "zero_of_the_shifts": "The blank only adds HfO₂ to HfO₂, which should shift nothing, yet its vacuum step lies 0.26 ± 0.05 V from that of the stack with no layer, for an unknown cause. So the zero of these shifts is unsure by about that much, and those from the blank were mostly more negative than the measured ones.", "threshold_shift_of_all_cells_V": {"mean": -0.595, "standard_error": 0.078, "cells": 128, "mean_from_the_stack_with_no_layer": -0.33}, "r2SCAN": {"vacuum_step_hafnia_less_silica_eV": -0.972, "slab_gap_eV": 4.402, "highest_filled_state_shares": {"Si": 0.0, "O": 0.94, "Hf": 0.05, "Dy": 0.0, "Ca": 0.0}, "lowest_empty_state_shares": {"Si": 0.0, "O": 0.4, "Hf": 0.6, "Dy": 0.0, "Ca": 0.0}, "threshold_shift_V": 0.01, "largest_force_left_eV_per_angstrom": 0.194, "dopants": {"Ca": {"effective_coordination_number": 5.51, "oxygen_bond_angstrom": 2.493, "share_of_its_oxygens_on_Si": 0.77, "share_of_its_oxygens_on_Hf": 0.46}, "Dy": {"effective_coordination_number": 4.96, "oxygen_bond_angstrom": 2.229, "share_of_its_oxygens_on_Si": 0.69, "share_of_its_oxygens_on_Hf": 0.38}}, "Si_O_Si_bridges": 37, "oxygens_on_one_Si": 21, "O_O_bonds": 0}, "structure_from_the_learned_potentials": {"cell_angstrom": [10.5, 10.5, 29.0], "elements": "Si O Si O O Si Si O Si O O O O Si O Si O O O O Si O Si O O Si Si Si O O O O Si O O Si O O O Si O O O Si O Si O O O O O O O Si Si O O O O O O O Si Si Si O Si O O Si O O Hf Hf Hf Hf Hf O O O Hf Hf O Hf Hf O O O O O O Hf O O O O O O Hf Hf O Hf O O O O O O Hf O O O Hf O Hf O Hf Hf O O O O O Hf O Hf O O O O O Hf Hf O Hf Hf O O O O O O O O Dy Dy O O O Ca Dy O O Dy O O Dy Dy O O O Ca O", "tags": "1111001010010000000001011110000101010010101000101011001100011111111100112221222221112211211212121111121211121212221211212212121212211221211121221111111111111111111", "positions_angstrom": [[7.111, 4.781, 9.146], [4.381, 2.225, 12.148], [1.39, 1.07, 12.824], [8.161, 10.04, 13.997], [0.617, 8.298, 5.727], [5.634, 7.336, 8.407], [2.826, 10.183, 15.179], [6.863, 6.361, 8.857], [8.578, 0.804, 15.015], [8.092, 10.269, 7.803], [0.619, 5.64, 5.862], [5.039, 7.966, 9.762], [3.835, 1.949, 5.236], [0.667, 4.243, 6.692], [4.625, 6.351, 7.581], [8.202, 0.136, 6.208], [4.425, 3.103, 7.478], [7.179, 9.641, 5.396], [0.771, 4.534, 8.291], [8.822, 2.155, 8.437], [4.677, 1.736, 8.316], [5.961, 3.955, 9.845], [8.435, 2.931, 7.07], [2.612, 8.799, 9.615], [9.778, 7.28, 14.538], [4.198, 6.81, 13.166], [3.701, 1.216, 11.104], [1.352, 7.004, 6.322], [7.817, 1.752, 6.085], [5.42, 7.312, 5.235], [9.778, 3.491, 6.37], [0.036, 8.955, 10.178], [3.579, 0.453, 5.879], [8.36, 5.084, 14.015], [2.006, 3.444, 6.26], [3.905, 8.7, 10.643], [9.753, 10.49, 5.728], [1.272, 7.04, 7.956], [3.708, 7.88, 12.021], [5.799, 8.831, 5.801], [4.328, 10.206, 11.047], [2.869, 7.014, 5.774], [10.411, 0.528, 12.641], [7.788, 0.97, 8.851], [6.238, 1.427, 8.64], [0.658, 9.84, 6.224], [8.147, 4.964, 10.551], [2.009, 0.063, 5.67], [10.113, 6.374, 9.838], [0.725, 9.852, 7.833], [8.004, 0.506, 10.357], [8.81, 2.426, 14.552], [3.978, 0.544, 7.457], [3.627, 3.347, 6.082], [9.174, 6.139, 11.14], [2.103, 1.133, 11.36], [5.976, 8.555, 7.394], [4.214, 4.76, 5.483], [7.401, 4.099, 7.593], [2.864, 6.376, 14.037], [7.471, 0.922, 16.224], [3.817, 1.876, 9.646], [9.89, 5.743, 13.987], [1.017, 5.813, 9.239], [7.753, 3.696, 14.739], [2.408, 0.958, 16.119], [1.118, 8.893, 9.07], [10.22, 5.589, 12.366], [4.566, 9.791, 5.318], [4.319, 6.324, 5.978], [1.477, 2.546, 13.51], [2.089, 5.592, 10.35], [6.809, 4.368, 22.233], [9.396, 2.614, 23.332], [4.146, 9.617, 23.325], [2.214, 5.881, 15.878], [9.398, 9.614, 23.329], [8.249, 0.868, 23.757], [5.4, 6.115, 21.749], [2.678, 6.116, 21.944], [1.562, 4.367, 22.236], [5.112, 6.033, 19.709], [3.942, 0.832, 19.929], [0.007, 2.505, 19.592], [9.395, 6.113, 23.331], [5.44, 4.37, 23.708], [9.301, 7.866, 19.842], [1.012, 2.266, 17.916], [0.189, 7.869, 23.698], [4.011, 7.767, 19.641], [4.587, 5.408, 12.454], [1.562, 7.868, 22.228], [1.044, 6.68, 17.612], [8.248, 4.367, 23.76], [3.769, 9.662, 17.965], [0.189, 4.363, 23.706], [3.651, 6.918, 16.959], [1.284, 0.85, 20.076], [2.521, 8.056, 18.253], [2.546, 0.92, 18.29], [1.125, 9.614, 18.075], [6.811, 7.862, 22.23], [4.022, 4.428, 19.635], [2.675, 2.619, 21.948], [6.521, 0.802, 20.031], [3.898, 2.278, 17.885], [6.305, 6.19, 18.096], [0.151, 2.609, 21.75], [4.972, 2.634, 19.572], [7.93, 6.113, 21.938], [6.564, 7.894, 20.105], [5.396, 2.625, 21.748], [6.812, 0.867, 22.23], [2.675, 9.618, 21.936], [10.328, 9.62, 19.643], [5.438, 0.869, 23.697], [7.719, 0.885, 18.337], [5.101, 9.644, 19.666], [8.249, 7.86, 23.757], [9.224, 0.79, 19.753], [7.925, 2.619, 21.943], [2.999, 7.871, 23.755], [8.995, 9.486, 17.944], [4.146, 2.619, 23.334], [1.365, 7.833, 20.026], [1.56, 0.867, 22.23], [6.398, 9.539, 18.102], [2.999, 0.866, 23.756], [0.76, 4.393, 19.982], [0.148, 9.618, 21.744], [5.44, 7.868, 23.701], [7.753, 7.788, 18.407], [7.527, 4.371, 18.193], [2.998, 4.37, 23.765], [4.147, 6.118, 23.334], [0.085, 6.238, 19.511], [5.398, 9.613, 21.741], [0.452, 4.962, 14.913], [6.378, 2.538, 18.087], [6.598, 4.381, 20.075], [0.155, 6.112, 21.751], [2.078, 8.822, 15.75], [0.189, 0.862, 23.704], [7.922, 9.614, 21.948], [9.141, 9.768, 11.589], [10.396, 8.963, 16.177], [8.907, 5.874, 18.418], [7.565, 4.163, 16.248], [2.66, 4.072, 16.018], [5.153, 2.005, 15.976], [5.828, 3.748, 11.964], [4.453, 10.141, 15.262], [10.068, 0.506, 15.618], [0.97, 2.67, 15.654], [8.455, 7.436, 11.853], [8.865, 2.885, 18.5], [7.617, 7.809, 14.1], [5.224, 8.417, 16.326], [6.361, 3.253, 14.097], [2.28, 10.491, 13.692], [5.386, 7.44, 14.124], [2.236, 4.554, 12.325], [7.442, 7.899, 16.254]]}, "structure_after_r2SCAN": {"cell_angstrom": [10.5, 10.5, 29.0], "elements": "Si O Si O O Si Si O Si O O O O Si O Si O O O O Si O Si O O Si Si Si O O O O Si O O Si O O O Si O O O Si O Si O O O O O O O Si Si O O O O O O O Si Si Si O Si O O Si O O Hf Hf Hf Hf Hf O O O Hf Hf O Hf Hf O O O O O O Hf O O O O O O Hf Hf O Hf O O O O O O Hf O O O Hf O Hf O Hf Hf O O O O O Hf O Hf O O O O O Hf Hf O Hf Hf O O O O O O O O Dy Dy O O O Ca Dy O O Dy O O Dy Dy O O O Ca O", "tags": "1111001010010000000001011110000101010010101000101011001100011111111100112221222221112211211212121111121211121212221211212212121212211221211121221111111111111111111", "positions_angstrom": [[6.998, 4.749, 9.064], [3.681, 2.02, 12.223], [1.022, 0.723, 12.371], [7.881, 9.601, 13.601], [0.617, 8.298, 5.727], [5.634, 7.336, 8.407], [2.465, 9.793, 14.662], [6.863, 6.361, 8.857], [8.224, 0.419, 14.573], [8.092, 10.269, 7.803], [0.619, 5.64, 5.862], [5.057, 7.964, 9.771], [3.835, 1.949, 5.236], [0.667, 4.243, 6.692], [4.625, 6.351, 7.581], [8.202, 0.136, 6.208], [4.425, 3.103, 7.478], [7.179, 9.641, 5.396], [0.771, 4.534, 8.291], [8.822, 2.155, 8.437], [4.677, 1.736, 8.316], [5.701, 4.057, 9.611], [8.435, 2.931, 7.07], [2.6, 8.714, 9.458], [9.393, 6.872, 14.271], [3.817, 6.451, 12.864], [3.36, 1.009, 11.021], [1.352, 7.004, 6.322], [7.817, 1.752, 6.085], [5.42, 7.312, 5.235], [9.778, 3.491, 6.37], [-0.015, 8.711, 10.058], [3.579, 0.453, 5.879], [8.052, 4.69, 13.626], [2.006, 3.444, 6.26], [3.787, 8.574, 10.563], [9.753, 10.49, 5.728], [1.272, 7.04, 7.956], [3.448, 7.654, 11.828], [5.799, 8.831, 5.801], [4.133, 10.083, 11.041], [2.869, 7.014, 5.774], [10.093, 0.082, 12.331], [7.788, 0.97, 8.851], [6.238, 1.427, 8.64], [0.658, 9.84, 6.224], [8.078, 4.659, 10.335], [2.009, 0.063, 5.67], [9.942, 6.241, 9.682], [0.725, 9.852, 7.833], [7.909, 0.459, 10.337], [8.46, 2.037, 14.109], [3.978, 0.544, 7.457], [3.627, 3.347, 6.082], [9.013, 5.85, 10.943], [1.756, 0.838, 10.889], [5.976, 8.555, 7.394], [4.214, 4.76, 5.483], [7.401, 4.099, 7.593], [2.465, 6.011, 13.704], [7.1, 0.516, 15.736], [3.944, 1.872, 9.756], [9.558, 5.354, 13.729], [0.928, 5.806, 9.234], [7.378, 3.289, 14.239], [2.012, 0.561, 15.602], [1.089, 8.775, 8.976], [10.032, 5.27, 12.146], [4.566, 9.791, 5.318], [4.319, 6.324, 5.978], [0.984, 2.188, 13.056], [1.944, 5.584, 10.382], [6.292, 3.903, 21.704], [8.88, 2.15, 22.802], [3.629, 9.152, 22.795], [1.922, 5.334, 15.512], [8.882, 9.15, 22.8], [7.733, 0.403, 23.228], [4.883, 5.651, 21.219], [2.162, 5.652, 21.415], [1.046, 3.903, 21.706], [4.646, 5.587, 19.17], [3.458, 0.384, 19.42], [-0.466, 2.048, 19.063], [8.879, 5.649, 22.802], [4.923, 3.906, 23.179], [8.846, 7.404, 19.325], [0.596, 1.842, 17.417], [-0.327, 7.405, 23.168], [3.54, 7.327, 19.191], [4.2, 5.061, 12.152], [1.046, 7.403, 21.698], [0.695, 6.134, 17.166], [7.732, 3.903, 23.23], [3.331, 9.196, 17.469], [-0.328, 3.898, 23.176], [3.276, 6.458, 16.547], [0.794, 0.38, 19.546], [2.088, 7.589, 17.804], [2.103, 0.462, 17.793], [0.708, 9.148, 17.557], [6.295, 7.398, 21.7], [3.546, 3.994, 19.076], [2.159, 2.155, 21.418], [6.029, 0.368, 19.518], [3.422, 1.843, 17.39], [5.87, 5.73, 17.586], [-0.366, 2.145, 21.22], [4.508, 2.198, 19.054], [7.413, 5.649, 21.408], [6.089, 7.439, 19.577], [4.88, 2.161, 21.219], [6.296, 0.403, 21.7], [2.159, 9.153, 21.407], [9.861, 9.168, 19.104], [4.922, 0.404, 23.167], [7.234, 0.456, 17.803], [4.648, 9.213, 19.153], [7.733, 7.396, 23.228], [8.744, 0.337, 19.202], [7.408, 2.154, 21.414], [2.482, 7.406, 23.225], [8.586, 9.01, 17.411], [3.63, 2.154, 22.805], [0.88, 7.386, 19.518], [1.043, 0.402, 21.701], [5.974, 9.116, 17.61], [2.482, 0.401, 23.226], [0.291, 3.926, 19.48], [-0.369, 9.154, 21.215], [4.923, 7.403, 23.171], [7.317, 7.321, 17.902], [7.052, 3.916, 17.671], [2.482, 3.906, 23.236], [3.631, 5.653, 22.804], [-0.374, 5.764, 18.993], [4.882, 9.148, 21.212], [0.086, 4.534, 14.661], [5.909, 2.102, 17.573], [6.101, 3.921, 19.552], [-0.362, 5.648, 21.221], [1.699, 8.448, 15.195], [-0.327, 0.398, 23.174], [7.405, 9.15, 21.418], [8.837, 9.355, 11.299], [10.031, 8.606, 15.664], [8.466, 5.4, 17.904], [7.043, 3.722, 15.731], [2.452, 3.521, 15.357], [4.384, 1.831, 15.343], [5.254, 3.347, 11.541], [4.082, 9.767, 14.786], [9.716, 0.176, 15.201], [0.5, 2.206, 15.192], [8.213, 7.095, 11.62], [8.42, 2.459, 17.964], [7.229, 7.406, 13.721], [4.787, 8.039, 15.878], [6.04, 2.853, 13.501], [2.018, 10.182, 13.158], [5.02, 7.011, 13.823], [1.878, 4.182, 12.162], [6.99, 7.472, 15.817]]}, "notes_on_the_results": {"known_limit": "Where our DFT code holds a lanthanide's 4f shell in the core, it uses pslibrary's PAW files with an added f projector. That projector was set by agreement with VASP, so a repeat in VASP isn't wholly independent. "}, "run_times": ["melt and quench of 2 cells with the learned potential PET-MAD, 64 runs (163 atoms): 2,611 to 8,496 s each on 4 vCPUs (AMD EPYC, Intel Xeon).", "r²SCAN relaxation in our DFT code, 128 runs (163 atoms): 133 to 1,072 s each on 16 vCPUs (AMD EPYC, Intel Xeon).", "HSE06 single point in our DFT code, 4 runs (163 atoms): 507 to 1,267 s each on 16 vCPUs (AMD EPYC, Intel Xeon)."]}